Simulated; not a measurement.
{"formula": "KCa2NpO6", "space_group": "R3", "property": "Mössbauer parameters", "of": {"nucleus": "237Np"}, "method": {"name": "r²SCAN", "program": "dft", "known_error": "In our tests its isomer shifts missed 6 measured ones by 6 mm/s on average, of a range of 92."}, "notes": ["The parameters are for atoms at rest. They are calculated with harder PAW data than usual. Velocities are for the γ ray of 59.54 keV. The coupling is eQVzz, for the ground level's tabulated quadrupole moment Q of +3886 mb (Stone, IAEA, INDC(NDS)-0833, 2021).", "The isomer shift is against NpAl₂, from the density at the nucleus by a straight line that is fitted to the measured shifts of 6 sites. So few sites, of which only one is in a metal, make the known error itself unsure. The one of Np(VI) was missed by 16 mm/s when it was left out of the fit. We haven't compared this nucleus's calculated couplings with measured ones.", "Spin–orbit coupling is left out, which can move the gradients at and beside Np. In our tests it moved some heavy elements' by next to nothing, and Bi's in Bi₂Se₃ by over half.", "The remaining notes are on the crystal's structure and ground state.", "Where empty 5f levels set the gap, that in r²SCAN can be far narrower than a hybrid functional's, and we haven't tested it against measurement.", "With spin–orbit coupling a gap in r²SCAN is usually too narrow, so it needn't be nearer the real one than the gap without."], "structure": {"cell": {"a": 5.909, "c": 15.713}, "sites": [["K", "3a", 0, 0, 0], ["Ca", "3a", 0, 0, 0.2128], ["Ca", "3a", 0, 0, 0.7326], ["Np", "3a", 0, 0, 0.5274], ["O", "9b", 0.0389, 0.3637, 0.1289], ["O", "9b", 0.095, 0.7088, 0.2749]], "relaxed_in": "r²SCAN", "starting_structure": "a calculated one from the Alexandria database"}, "values": {"sites": {"Np": {"isomer_shift_mm_per_s": -83, "quadrupole_coupling_mm_per_s": 18.4, "Vzz_1e21_V_per_m2": 9.4, "asymmetry": 0, "Vzz_axis": "along c"}}}, "ground_state": {"method": "r²SCAN", "program": "dft", "energy_above_hull_meV_per_atom": 72, "magnetic_order": "none"}, "run_times": {"this_property": ["r²SCAN single point with electric field gradients (10 atoms, 320 k-points, 800 eV cutoff): 68 s on 4 vCPUs (Intel Xeon)."]}}